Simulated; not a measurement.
{"formula": "Ag2HgCl4", "space_group": "I-4", "property": "band gap", "method": {"name": "HSE06, without phonons or spin–orbit coupling, but for the values that name the coupling", "program": "dft", "known_error": "In our tests on 80 compounds of Cu or Ag, HSE06 missed the measured gap by 0.35 eV on average, and was usually too narrow."}, "notes": ["The change that spin–orbit coupling makes to the gap is from HSE06 made self-consistent with it.", "Coordinates of k are in the reciprocal axes of the conventional cell."], "caution": "The crystal's structure or ground state is in some doubt; see the notes after the results.", "values": {"band_gap_eV": 2.06, "gap_type": "indirect", "valence_top_at": "zone-boundary point k = (0, 0, 1)", "conduction_bottom_at": "Γ", "least_direct_gap_eV": 2.3, "least_direct_gap_at": "Γ", "band_gap_with_spin_orbit_eV": 2.05, "least_direct_gap_with_spin_orbit_eV": 2.28}, "structure": {"cell": {"a": 6.564, "c": 7.774}, "sites": [["Ag", "2a", 0, 0, 0], ["Ag", "2c", 0, 0.5, 0.25], ["Hg", "2b", 0, 0, 0.5], ["Cl", "8g", 0.2302, 0.2608, 0.6424]], "relaxed_in": "r²SCAN+rVV10", "starting_structure": "a calculated one from the Open Quantum Materials Database"}, "ground_state": {"method": "r²SCAN+rVV10", "program": "dft", "energy_above_hull_meV_per_atom": 71, "band_gap_eV": 1.05, "band_gap_with_spin_orbit_eV": 1.04, "magnetic_order": "none"}, "notes_on_the_results": {"notes": ["The remaining notes are on the crystal's structure and ground state.", "The crystal's relaxation moved far from the starting structure."]}, "run_times": {"this_property": ["HSE06 single point with band energies, 2 runs (7 atoms): 10 s (3×3×3 k-mesh, bands at 1 k-point) and 35 s (108 k-points, bands at 2 k-points) on 16 vCPUs (Intel Xeon).", "HSE06+SOC single point with band energies (7 atoms, 3×3×3 k-mesh, bands at 1 k-point): 75 s on 16 vCPUs (Intel Xeon).", "Together these used 32 vCPU-minutes."]}}